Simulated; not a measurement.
{"title": "InCH₃(g) → InCH₃*, on H-covered GaN(0001)-2×2 with N adatoms", "sort": "adsorption of a growth species", "process": "epitaxy on GaN from the vapour, or its doping, pretreatment or contamination", "equation": "InCH₃(g) → InCH₃*", "surface": "H-covered GaN(0001)-2×2 with N adatoms: the face that ends in Ga, with one adatom over a hollow and one rest atom in each 2×2 unit. Each dangling bond bears H. In the equation, * marks a group on the surface.", "molecules": ["monomethylindium"], "series": [{"series": "adsorption of a growth species, as the reaction changes (crystal: GaN; face: (0001)-2×2 with N adatoms; cover: H)", "what_changes": "the reaction", "here": "InCH₃(g) → InCH₃*"}, {"series": "adsorption of a growth species, as the face changes (reaction: InCH₃(g) → InCH₃*; crystal: GaN; cover: H)", "what_changes": "the face", "here": "(0001)-2×2 with N adatoms"}, {"series": "adsorption of a growth species, as the crystal changes (reaction: InCH₃(g) → InCH₃*; face: (0001)-2×2 with N adatoms; cover: H)", "what_changes": "the crystal", "here": "GaN"}], "method": {"slab": "The slab has 8 atomic layers, and was built at the bulk's r²SCAN+rVV10 lattice constants. Its lowest two layers are held, as is the underside's ending of H on three dangling bonds in four and BF₃ on the fourth. The top's reconstruction and cover were chosen, and weren't tested against others. For this record DFT relaxed all but the 45 held atoms of the slab's 126 (Ga₄₈B₃N₅₁H₁₅F₉), in a periodic cell of 11.01 by 11.01 Å at 120° (1.05 nm²) that is 27.5 Å high.", "dft": "Plane-wave PAW DFT in our DFT code, with a cutoff of 570 eV (around which the plane waves fade out), a 2×2 mesh of k-points shifted from Γ by 0.5 and 0.5 of a step, Gaussian smearing of 0.02 eV and a dipole correction. Each gas is one molecule in a box, at the same cutoff. Structures were converged on r²SCAN+rVV10's own forces, to 0.03 eV/Å unless a doubt says otherwise, by our optimiser, in which a learned potential only chooses the next point. Each energy is then a single point with a search for lower electronic states, magnetic ones included. The values in HSE06-D3(BJ), rev-vdW-DF2, RPBE and ωB97M-V are such single points on r²SCAN+rVV10's structures, and not those methods' own minima or saddles. RPBE has no dispersion term, so can put a state that dispersion binds, as it does a large adsorbed molecule, far too high.", "search": "Where a state's sites or forms were searched, that was done with the potential PET-MAD (PET-MAD-S 1.6, learned from r²SCAN without spin), with D3(BJ) added. DFT relaxed the lowest few, and its lowest is given, passing over any that were seen to have split or swapped atoms. A lower form may exist."}, "known_errors": ["This sort of step hasn't been checked against measurements. Where 17 of our saddles' energies from the gas were set against experiments, mostly for small molecules on silicon and metals, r²SCAN+rVV10 was off by 0.38 eV on average (70% of their mean size), and too low in 16. On the same structures the error was 0.30 eV (55%) in rev-vdW-DF2, 0.28 eV (51%) in RPBE.", "On our structures, mostly of non-metals, VASP's single points repeated 133 of r²SCAN+rVV10's barriers to 0.008 eV on average (1% of their mean size), and 159 reaction energies to 0.012 eV (1%). A finer k-mesh moved such values by under 0.01 eV on average (under 1%), and by 0.17 eV at most.", "Energies are electronic ones, extrapolated to no smearing, with no zero-point, thermal or entropy terms and no spin–orbit coupling. They hold for this slab and coverage, and the slab's size wasn't varied for this case."], "doubts": ["Some of these results are doubtful; see the notes after them."], "values": [{"quantity": "adsorption energy", "definition": "The energy with the molecule in the lowest place that was found, less that of the surface and the molecule apart, so it's negative where it binds. No path from the gas was calculated. Forms in which it takes a covering atom from the surface, which can lie lower, were passed over.", "eV": {"r²SCAN+rVV10": -2.02, "HSE06-D3(BJ)": -2.1, "rev-vdW-DF2": -1.64, "RPBE": -1.08, "ωB97M-V": -1.97}, "agreement": "The slab's 4 methods with dispersion agree on the sign, and span 0.46 eV, or 23% of r²SCAN+rVV10's value. RPBE, without dispersion, has the same sign as r²SCAN+rVV10."}], "states": {"about": "All of these are r²SCAN+rVV10's, unless a key names another method. An atom's number is its place in the cell, and a bonded neighbour is any atom within about 1.3 times the sum of the covalent radii, which at a saddle can be a mere contact. A slab's gap and edges are those of the whole thin slab at its k-points, surface states and underside included, so they aren't the material's own. Those points omit Γ, so they can overstate even the slab's gap, and serve only to compare states. Where a molecule has no bound empty level, its LUMO is a state of its box. The dipole is the whole cell's, and is positive where its positive end is on top.", "each": [{"state": "the surface", "formula": "Ga₄₈B₃N₅₁H₁₅F₉", "forms_relaxed_by_dft": 1, "gap_eV": {"r²SCAN+rVV10": 2.74, "HSE06-D3(BJ)": 3.58}, "band_edges_from_the_vacuum_eV": {"r²SCAN+rVV10": {"highest_filled": -5.55, "lowest_empty": -2.81}, "HSE06-D3(BJ)": {"highest_filled": -6.02, "lowest_empty": -2.44}}, "dipole_e_Å": 1.58}, {"state": "InCH₃ in the gas", "formula": "InCH₃", "bonded_neighbours_Å": {"In1": "C2 2.23", "C2": "H4 1.09, H5 1.09, H3 1.09, In1 2.23"}, "bader_charges_e": {"In1": 0.51, "C2": -0.44}, "homo_lumo_gap_eV": {"r²SCAN+rVV10": 2.76, "HSE06-D3(BJ)": 3.22}}, {"state": "InCH₃ on the surface", "formula": "Ga₄₈InB₃CH₁₈N₅₁F₉", "forms_relaxed_by_dft": 5, "bonded_neighbours_Å": {"In127": "C128 2.16, N119 2.19, Ga7 2.58", "C128": "H131 1.09, H130 1.09, H129 1.09, In127 2.16"}, "bader_charges_e": {"In127": 0.81, "C128": -0.37}, "gap_eV": {"r²SCAN+rVV10": 2.44, "HSE06-D3(BJ)": 3.13}, "band_edges_from_the_vacuum_eV": {"r²SCAN+rVV10": {"highest_filled": -5.08, "lowest_empty": -2.64}, "HSE06-D3(BJ)": {"highest_filled": -5.41, "lowest_empty": -2.28}}, "dipole_e_Å": 1.63, "positions_Å": "Ga7 0.82 4.77 16.49; N119 3.46 4.77 17.97; In127 1.51 4.77 18.97; C128 1.85 4.75 21.10; H129 1.98 3.71 21.42; H130 2.76 5.30 21.33; H131 1.01 5.18 21.65"}]}, "notes_on_the_results": {"doubts": ["With the molecule on it, the slab's own Ga7–N119 parted, so the adsorption energy includes that opening."]}, "run_times": ["relaxations with the learned potential PET-MAD and D3(BJ) (131 atoms): 171 s on 8 vCPUs (Intel Xeon).", "r²SCAN+rVV10 relaxation in our DFT code, with the learned potential PET-MAD choosing the steps, 6 runs (126 to 131 atoms): 146 to 549 s each on 16 vCPUs (AMD EPYC, AMD EPYC 9755, Intel Xeon).", "r²SCAN+rVV10 single point in our DFT code, with a search for lower electronic states, 6 runs (126 to 131 atoms): 216 to 504 s each on 16 vCPUs (AMD EPYC, AMD EPYC 9755, Intel Xeon).", "rev-vdW-DF2 single point in our DFT code, with a search for lower electronic states, 2 runs (126 to 131 atoms): 105 to 124 s each on 16 vCPUs (AMD EPYC).", "RPBE single point in our DFT code, with a search for lower electronic states, 2 runs (126 to 131 atoms): 132 to 219 s each on 16 vCPUs (Intel Xeon).", "HSE06-D3(BJ) single point in our DFT code, with a search for lower electronic states (126 atoms): 24 s on one H200.", "ωB97M-V single point in our DFT code, with a search for lower electronic states (126 atoms): 58 s on one H200.", "r²SCAN+rVV10 relaxation of a molecule in our DFT code, with the learned potential PET-MAD choosing the steps (5 atoms): 23 s on 8 vCPUs (AMD EPYC).", "r²SCAN+rVV10 single point of a molecule in our DFT code, with a search for lower electronic states (5 atoms): 34 s on 8 vCPUs (AMD EPYC).", "rev-vdW-DF2 single point of a molecule in our DFT code, with a search for lower electronic states (5 atoms): 37 s on 8 vCPUs (Intel Xeon).", "RPBE single point of a molecule in our DFT code, with a search for lower electronic states (5 atoms): 22 s on 8 vCPUs (Intel Xeon).", "HSE06-D3(BJ) single point of a molecule in our DFT code, with a search for lower electronic states (5 atoms): 44 s on 8 vCPUs (Intel Xeon).", "ωB97M-V single point of a molecule in our DFT code, with a search for lower electronic states (5 atoms): 108 s on 8 vCPUs (Intel Xeon).", "HSE06-D3(BJ) single point in our DFT code, with a search for lower electronic states (131 atoms): 1,171 s on 16 vCPUs (AMD EPYC).", "a run of our DFT code that needed more memory (131 atoms): 2,093 s on 16 vCPUs (Intel Xeon).", "ωB97M-V single point in our DFT code, with a search for lower electronic states (131 atoms): 3,073 s on 32 vCPUs (AMD EPYC 9755)."]}